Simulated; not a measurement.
{"formula": "Ta2NiTeSe4", "space_group": "Cmcm", "property": "relaxed structure and formation energy", "method": {"name": "r²SCAN+rVV10", "program": "dft", "known_error": "On layered crystals in our tests, it missed measured formation enthalpies by 0.08 eV per atom and volumes by 1.9% on average. Its competing phases and elements may have used any of our builds. Put on one zero, their energies agreed within 0.13 meV per atom in nine of ten, but about one magnetic run in fifty ended in another state."}, "notes": ["A learned potential took the relaxation's first steps, and DFT finished it. No distortion of lower symmetry was looked for, except any that an order of spins or orbitals brings, so the crystal may be unstable against one.", "The values with spin–orbit coupling rest on a further run, with no atom moved. All the others leave it out.", "The hull is built from a list of measured and predicted phases of these elements, in the same method. Most of those were relaxed by a learned potential and then loosely by DFT, which in a few left the potential's cell as it was.", "In our tests the cohesive energies of 22 transition metals missed by 0.4 eV per atom on average, and a compound carries its elements' errors in proportion.", "The states at the Fermi level are averaged over about 0.1 eV.", "A label such as Se1 counts that element's sites, in the structure's order.", "Our list of phases has no other structure of this formula, so none was compared."], "structure": {"cell": {"a": 3.51, "b": 13.239, "c": 15.896}, "sites": [["Ni", "4c", 0, 0.2106, 0.25], ["Ta", "8f", 0, 0.2731, 0.607], ["Te", "4c", 0, 0.8465, 0.25], ["Se", "8f", 0, 0.0935, 0.141], ["Se", "8f", 0, 0.3548, 0.0456]], "relaxed_in": "r²SCAN+rVV10", "before_relaxation": {"source": "a calculated one, made by putting other elements into a structure from the Materials Project or the Crystallography Open Database and relaxing it with the learned potential PET-OMat", "space_group": "Cmcm", "cell": {"a": 3.543, "b": 15.197, "c": 15.871}, "sites": [["Ni", "4c", 0, 0.2217, 0.25], ["Ta", "8f", 0, 0.2679, 0.6076], ["Te", "4c", 0, 0.8425, 0.25], ["Se", "8f", 0, 0.1154, 0.1428], ["Se", "8f", 0, 0.3432, 0.0447]]}}, "values": {"formation_energy_eV_per_atom": -0.742, "energy_above_hull_meV_per_atom": 19, "cohesive_energy_eV_per_atom": 5.1, "band_gap_eV": 0.0, "states_at_fermi_level_per_eV_per_atom": 0.23, "unenhanced_sommerfeld_coefficient_mJ_per_K2_per_mol_of_atoms": 0.54, "density_g_per_cm3": 7.77, "volume_Å3_per_atom": 23.08, "magnetic_order": "none", "formation_energy_with_spin_orbit_eV_per_atom": -0.739, "band_gap_with_spin_orbit_eV": 0.0, "states_at_fermi_level_with_spin_orbit_per_eV_per_atom": 0.22, "dimensions_of_bonding": 2, "is_polar": false, "nearest_neighbours_Å": {"Ni–Se": 2.33, "Ni–Te": 2.51, "Ta–Se": 2.55}, "neighbours": {"Ni": "2 Se at 2.33 Å, 2 Te at 2.51 Å and 4 Ta at 2.88 Å [NiSe₂Te₂ tetrahedron, angles 89 to 119°]", "Ta": "5 Se (2 at 2.55, 2 at 2.63 and 1 at 2.66 Å), 1 Te at 2.77 Å and 2 Ni at 2.88 Å [TaSe₅Te octahedron, angles 84 to 103°]", "Te": "2 Ni at 2.51 Å (89° apart) and 2 Ta at 2.77 Å", "Se1": "1 Ni at 2.33 Å and 2 Ta at 2.55 Å", "Se2": "3 Ta (2 at 2.63 and 1 at 2.66 Å)"}, "shortest_distances_of_other_pairs_Å": {"Ni–Ni": 3.51, "Ta–Ta": 3.51}, "lowest_mixture_of_other_formulas": [{"formula": "Ta2NiSe5", "space_group": "Cmcm", "share_of_atoms": 0.444, "formation_energy_eV_per_atom": -0.833, "structure_is_from": "the Materials Project"}, {"formula": "TaSe2", "space_group": "P6_3/mmc", "share_of_atoms": 0.333, "formation_energy_eV_per_atom": -0.938, "structure_is_from": "the Materials Project"}, {"formula": "Ta2Ni3Te5", "space_group": "Pnma", "share_of_atoms": 0.139, "formation_energy_eV_per_atom": -0.415, "structure_is_from": "the Materials Project"}, {"formula": "NiTe2", "space_group": "P-3m1", "share_of_atoms": 0.083, "formation_energy_eV_per_atom": -0.245, "structure_is_from": "the Materials Project"}], "energy_above_that_mixture_meV_per_atom": 19}, "notes_on_the_results": {"notes": ["Through its 2 Te and 2 Se, Ni shares edges with 4 Ta, and corners with 2 Ni (Ni–Te–Ni 89°). Through its 1 Te and 5 Se, Ta shares edges with 2 Ni and 4 Ta, and a corner with 1 Ta (Ta–Te–Ta 110°).", "The strongest bonds, judged by their lengths, form layers, and the shortest contact between those is Te–Se at 3.70 Å.", "The formation energy is relative to ferromagnetic fcc Ni, bcc Ta, trigonal Te and trigonal Se.", "No lower state came from starting with parallel or opposed spins.", "It has no gap, as the valence and conduction bands overlap, by at least 0.23 eV.", "With spin–orbit coupling it has no gap, as the valence and conduction bands overlap by at least 0.14 eV. Without it there is none, as they overlap by at least 0.23 eV. The two overlaps come from different k-points, so a change in them needn't all be the coupling's."]}, "run_times": {"relaxation_and_ground_state": ["The learned potential PET-OMat, first guess at the structure, which DFT may not use (16 atoms): 6 s on 4 vCPUs (AMD EPYC).", "r²SCAN+rVV10 single point, 7 runs: from 22 s (16 atoms, 180 k-points, light settings) to 1.9 min (32 atoms, 60 k-points, spin-polarised, light settings) on 4 vCPUs, summing to 5.3 min.", "r²SCAN+rVV10 single point, 3 runs (light settings): from 12 s (16 atoms, 120 k-points) to 3.1 min (32 atoms, 90 k-points, spin-polarised) on 16 vCPUs, summing to 3.8 min.", "r²SCAN+rVV10 relaxation, 2 runs (16 atoms): 24 s (324 k-points, 5 steps) and 26 s (96 k-points, 9 steps) on 16 vCPUs (AMD EPYC).", "r²SCAN+rVV10 relaxation (16 atoms, 225 k-points, 5 steps): 63 s on 4 vCPUs (AMD EPYC 9R45).", "r²SCAN+rVV10 single point with band energies, 2 runs (16 atoms, 160 k-points): 3 s (bands at 152 k-points) and 5 s (bands at 380 k-points) on one H100 GPU.", "r²SCAN+rVV10 single point with band energies, 2 runs (16 atoms, 160 k-points): 33 s (bands at 35 k-points) and 46 s (bands at 30 k-points) on 4 vCPUs (Intel Xeon 6975P-C).", "r²SCAN+rVV10 single point with density of states (16 atoms, 54 k-points, 432-point k-mesh for the density of states): 55 s on 4 vCPUs (Intel Xeon 6975P-C).", "r²SCAN+rVV10+SOC single point with density of states (16 atoms, 54 k-points, 432-point k-mesh for the density of states): 84 s on 16 vCPUs (Intel Xeon Platinum 8375C).", "r²SCAN+rVV10+SOC single point with band energies (16 atoms, 54 k-points, bands at 12 k-points): 31 s on 16 vCPUs (Intel Xeon).", "Together these used 2.3 vCPU-hours and 8 s of an H100."]}}